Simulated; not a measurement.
{"formula": "ScNb5C3", "space_group": "C2/m", "property": "electric field gradients and quadrupole couplings", "method": {"name": "r²SCAN", "program": "dft", "known_error": "In our tests on 74 crystals, 83 quadrupole couplings of various elements lay typically 10% from the measured ones, and within 25% four times in five, though small ones can be far off."}, "notes": ["The gradients are for atoms at rest. Vzz is the tensor's principal value of largest size. A coupling is the size of eQVzz/h, for the isotope's tabulated quadrupole moment Q (Stone, IAEA, INDC(NDS)-0833, 2021). A site's number counts its element's sites in the structure's order."], "caution": "Some of these results are doubtful; see the notes after them.", "structure": {"cell": {"a": 9.847, "b": 7.298, "c": 8.079, "beta": 115.63}, "sites": [["Sc", "4i", 0.1034, 0, 0.3061], ["Nb", "4g", 0, 0.2955, 0], ["Nb", "4i", 0.2343, 0, 0.0303], ["Nb", "4i", 0.4296, 0, 0.6344], ["Nb", "8j", 0.1623, 0.2034, 0.667], ["C", "2a", 0, 0, 0], ["C", "2c", 0, 0, 0.5], ["C", "4i", 0.3327, 0, 0.8334], ["C", "4i", 0.3397, 0, 0.3339]], "relaxed_in": "r²SCAN", "starting_structure": "a calculated one from the Alexandria database"}, "values": {"sites": {"Sc": {"Vzz_1e21_V_per_m2": 5.73, "asymmetry": 0.7, "isotope": "45Sc", "quadrupole_coupling_size_MHz": 30.5, "highest_NQR_line_MHz": 6.19}, "Nb1": {"Vzz_1e21_V_per_m2": 13.9, "asymmetry": 0.87, "Vzz_axis": "at 90° to its shortest bond (to C)", "isotope": "93Nb", "quadrupole_coupling_size_MHz": 107, "highest_NQR_line_MHz": 16.7}, "Nb2": {"Vzz_1e21_V_per_m2": 10.2, "asymmetry": 0.86, "Vzz_axis": "along b", "isotope": "93Nb", "quadrupole_coupling_size_MHz": 79.1, "highest_NQR_line_MHz": 12.4}, "Nb3": {"Vzz_1e21_V_per_m2": 9.63, "asymmetry": 0.85, "Vzz_axis": "along b", "isotope": "93Nb", "quadrupole_coupling_size_MHz": 74.5, "highest_NQR_line_MHz": 11.7}, "Nb4": {"Vzz_1e21_V_per_m2": 16.6, "asymmetry": 0.71, "Vzz_axis": "at 89° to its shortest bond (to C)", "isotope": "93Nb", "quadrupole_coupling_size_MHz": 128, "highest_NQR_line_MHz": 20.5}, "C1": {"Vzz_1e21_V_per_m2": 0.72, "asymmetry": 0.89}, "C2": {"Vzz_1e21_V_per_m2": 0.56, "asymmetry": 0.72}, "C3": {"Vzz_1e21_V_per_m2": 0.5, "asymmetry": 0.53}, "C4": {"Vzz_1e21_V_per_m2": 0.43, "asymmetry": 0.78}}}, "ground_state": {"method": "r²SCAN", "program": "dft", "energy_above_hull_meV_per_atom": 72, "magnetic_order": "none"}, "notes_on_the_results": {"notes": ["By Löwdin's projections, Nb1's d orbitals hold 4.10 electrons, and dxy + dx²−y² − (dxz + dyz)/2 − dz² is +0.03, with z along the axis of Vzz; Nb2's d orbitals hold 4.09 electrons, and dxy + dx²−y² − (dxz + dyz)/2 − dz² is −0.04, with z along the axis of Vzz; Nb4's d orbitals hold 4.11 electrons, and dxy + dx²−y² − (dxz + dyz)/2 − dz² is +0.04, with z along the axis of Vzz. These counts move charge from anions to cations, so they compare only between sites with like neighbours, and to about 0.03 electron. A positive imbalance makes Vzz more positive, but uneven p orbitals, which aren't counted, often outweigh it.", "At Sc, C1, C2, C3 and C4, a coarser mesh of k-points may change the gradient by up to a quarter, or by 0.04 × 10²¹ V/m² where it is small.", "Where the asymmetry is near 1, Vzz's sign and axis say little."]}, "run_times": {"this_property": ["r²SCAN single point with electric field gradients, 2 runs (18 atoms): 22 s (360 k-points) and 67 s (847 k-points) on 16 vCPUs (Intel Xeon).", "r²SCAN single point (18 atoms, 360 k-points): 38 s on 16 vCPUs (Intel Xeon).", "Together these used 34 vCPU-minutes."]}}